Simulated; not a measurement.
{"step": "Zr(CH3CH(CH2)CH3)Cp2Cl* → ZrCp2Cl* + CH3CH(CH2)CH3*", "abbreviations": {"CH3CH(CH2)CH3": "isobutyl, C4H9", "Cp": "cyclopentadienyl, C5H5"}, "face": "D0₂₃-ZrAl₃(110)", "about": "Part of a network of reactions for the thermal atomic layer deposition of ZrAl3 on itself. The slab was cut from the crystal at rev-vdW-DF2's lattice (a = 4.007, c = 17.296 Å), and is 8.6 Å thick, with its lowest 57% of atoms held and Al outermost. In rev-vdW-DF2 it had the lowest surface energy of 26 endings of 5 low-index faces that aren't polar, each in its smallest cell, at chemical potentials midway between those of the film's equilibria with its two neighbouring solids. In rev-vdW-DF2's tests of this slab with Cl, CO and an adatom, a finer k-mesh than the energies' moved an energy of adsorption by up to 0.03 eV (1.9%), a wider cell (where the site was the same) by 0.01 eV (0.7%), and more held layers by 0.05 eV (3.6%), where the percentages are of those energies' mean size. The film is taken to be this form of the crystal, though it may grow in another, or be amorphous.", "method": "Plane-wave PAW DFT in our DFT code. rev-vdW-DF2 made the structures and vibrations, from starts that learned potentials proposed, and r²SCAN+rVV10, optB88-vdW and RPBE are single points on those structures. optB88-vdW is close kin to rev-vdW-DF2, so their agreement shows little, and RPBE has no dispersion, so it binds large fragments too weakly. A star marks what is adsorbed. Each fragment is alone in its cell on a clean face, where a film that grows is crowded and rough. Energies are electronic, with no zero-point energy unless they say so. The slab is Al110Zr30, with its lowest 80 atoms held, in a cell of 2.45 nm² by 30 Å, with a dipole correction. Its k-mesh is 2×2 shifted for structures and 2×2 shifted for energies, which are extrapolated from a Gaussian smearing of 0.2 eV. Each energy had a search for lower electronic states. rev-vdW-DF2's also tested for a magnet, and the other methods have spin only where it found one. Wavenumbers are with the slab held still, so by the reduced mass the stretch of a bond to one of its atoms is too low, by up to about half where that atom is much the lighter. Reactants and products are each at their lowest found, and apart, from runs that aren't among those timed here. Atoms count as bonded within 1.22 times the sum of their covalent radii plus 0.1 Å, and hollows of different stacking aren't told apart.", "search": "The learned potential PET-MAD began 18 scans and 40 guesses with the bonds half made, and refined the lowest, which it also tried at 24 other places. Another learned potential climbed from 32 copies of the lowest tops. DFT tried 3 of the lowest paths, and a lower one may exist. Moves between sites and conformers are taken to be faster than the step. One calculator jumped between all these structures, which is the likely cause of any warning on its trajectory's energy.", "known_errors": ["Against 15 barriers of small molecules on Ru, Rh, Ir and NiAl, derived from measurements (three are those of functionals that match molecular beams, one of them RPBE), the mean absolute error was 0.41 eV (46% of the mean size) in rev-vdW-DF2, 0.50 (55%) in r²SCAN+rVV10, 0.35 (39%) in optB88-vdW and 0.16 (18%) in RPBE. On average rev-vdW-DF2 put the 7 from the gas 0.56 eV (77%) too low, the 5 splittings on the surface 0.29 eV (31%) too low and the 3 recombinations 0.28 eV (22%) too high. In rev-vdW-DF2, 29 differences between them of over 0.2 eV (0.87 on average) were 58% off, and 86% had the right sign. So rev-vdW-DF2 missed our pass mark (0.2 eV and 25%, with differences under 50% off and 85% right in sign). RPBE met it. Trends between faces are barely tested. No measured case had a halogen, a precursor or a large ligand, or was on Mo or a silicide.", "In all 26 whole reactions that were checked against tabulated enthalpies (of metal halides, carbonyls and RuO₄), all four methods put the way from the gaseous precursor to the film too far uphill, by a mean 1.6 to 1.9 eV a molecule (47% to 57% of the mean size). Their spread doesn't show this error, and how it's shared among the steps is unknown.", "A random 162 steps were searched again on PET-MAD alone, about three times as hard and from another seed. In rev-vdW-DF2 its top was over 0.1 eV lower (about 14% of a typical barrier) in 24, and that much higher in 11. Only 10 of the lower ones were converged saddles that lead to the products, and those were at most 0.5 eV lower.", "As a test of the program alone, VASP made r²SCAN+rVV10 single points on the same structures for 1099 steps of smaller fragments without spin. Its barriers differed from our DFT code's by a mean 0.004 eV (0.6% of their mean size), and by at most 0.03."], "outcome": "The top is a saddle that was converged on DFT's forces, with a negative curvature along its mode. DFT relaxations from its two sides gave the structures before and after it. Those could stop at 0.05 eV/Å, so either may be a shelf and no true minimum. The saddle's mode hardly changes the reacting Zr–C distance, so it's mainly another motion, such as a turn, a slide or an approach to the slab.", "top_above_the_reactants_eV": {"rev-vdW-DF2": 0.46, "r²SCAN+rVV10": 0.55, "optB88-vdW": 0.47, "RPBE": 0.81, "range": "0.35 eV, 61% of their mean size (0.09 eV without RPBE)"}, "reaction_energy_eV": {"rev-vdW-DF2": -0.77, "r²SCAN+rVV10": -0.68, "optB88-vdW": -0.72, "RPBE": -0.62, "range": "0.15 eV, 22% of their mean size (0.09 eV without RPBE)", "signs": "agree"}, "rates": {"about": "By transition-state theory, at kT/h over the highest in free energy of the top and the two sides, with no tunnelling, diffusion or count of equivalent paths. Where two fragments meet, a constant is per site, and is to be multiplied by both coverages. The adsorbate's atoms vibrate harmonically on a rigid slab, with imaginary modes and those under 50 cm⁻¹ raised to that, which understates the entropy of what is loosely bound.", "°C": [200, 300, 400], "forward": {"rev-vdW-DF2_zero_point_change_to_the_top_eV": -0.02, "rev-vdW-DF2_prefactor_over_the_top_at_300_°C_per_s": "8.8e+11", "log10_rate_constant_per_s": {"rev-vdW-DF2": [7.2, 8.1, 8.6], "r²SCAN+rVV10": [6.2, 7.2, 8.0], "optB88-vdW": [7.1, 8.0, 8.6], "RPBE": [3.5, 5.0, 6.0], "range": [3.7, 3.1, 2.6], "range_without_RPBE": [1.0, 0.9, 0.6]}}, "backward": {"rev-vdW-DF2_zero_point_change_to_the_top_eV": 0.02, "rev-vdW-DF2_prefactor_over_the_top_at_300_°C_per_s": "3.3e+11", "log10_rate_constant_per_s": {"rev-vdW-DF2": [-1.7, 0.6, 2.2], "r²SCAN+rVV10": [-1.8, 0.5, 2.1], "optB88-vdW": [-1.3, 0.9, 2.5], "RPBE": [-3.9, -1.2, 0.7], "range": [2.6, 2.1, 1.8], "range_without_RPBE": [0.5, 0.4, 0.4]}}}, "in_rev-vdW-DF2": {"apart": {"Zr(CH3CH(CH2)CH3)Cp2Cl*": "Cl to 1 Al", "ZrCp2Cl*": "Zr to 1 Al; Cl to 1 Al", "CH3CH(CH2)CH3*": "C to 1 Al"}, "along_the_path": {"before": {"eV_against_the_top_on_the_structures_mesh": -0.18, "parting_Zr1–C2_Å": 2.62, "bonded": "C to 1 Al; Cl to 1 Al"}, "top": {"eV_against_the_top_on_the_structures_mesh": 0.0, "parting_Zr1–C2_Å": 2.75, "bonded": "C to 1 Al; Cl to 1 Al"}, "after": {"eV_against_the_top_on_the_structures_mesh": -0.56, "parting_Zr1–C2_Å": 4.12, "bonded": "Zr to 1 Al; C to 1 Al; Cl to 1 Al"}}, "at_the_top": {"bonds_to_the_slab_Å": {"C2–Al(s)": [2.11], "Cl35–Al(s)": [2.8]}, "own_bonds_Å": {"Zr1–C2": 2.75, "C2–C5": 1.54, "C5–C7": 1.53, "C5–C11": 1.53, "Zr1–C15": 2.47, "Zr1–C17": 2.48, "C15–C17": 1.43, "Zr1–C19": 2.55, "C17–C19": 1.42, "Zr1–C21": 2.56, "C19–C21": 1.41, "Zr1–C23": 2.51, "C15–C23": 1.42, "C21–C23": 1.42, "Zr1–C25": 2.57, "Zr1–C27": 2.52, "C25–C27": 1.42, "Zr1–C29": 2.47, "C27–C29": 1.42, "Zr1–C31": 2.48, "C29–C31": 1.42, "Zr1–C33": 2.55, "C25–C33": 1.41, "C31–C33": 1.42, "Zr1–Cl35": 2.53}, "bader_charge_e": -0.56, "bader_charges_e": {"Zr1": 1.88, "C2": -0.66, "C5": 0.07, "C7": 0.01, "C11": 0.01, "C15": -0.15, "C17": -0.16, "C19": -0.12, "C21": -0.15, "C23": -0.17, "C25": -0.14, "C27": -0.17, "C29": -0.15, "C31": -0.16, "C33": -0.12, "Cl35": -0.74}, "work_function_eV": {"clean": 4.21, "with_it": 3.47}, "moment_of_the_cell_μB": 0.51, "largest_move_of_a_slab_atom_Å": 0.3, "wavenumbers_cm-1": "27i 34 44 45 47 58 62 68 97 105 130 135 148 155 161 182 210 213 230 266 277 280 293 330 333 348 371 383 523 589 597 599 601 733 765 780 780 787 795 806 814 826 826 830 831 831 871 889 894 906 915 933 944 972 998 1002 1005 1008 1046 1053 1054 1058 1075 1119 1120 1158 1165 1245 1247 1286 1301 1345 1347 1356 1356 1359 1360 1372 1420 1421 1422 1424 1425 1428 1437 1445 2815 2848 2907 2922 2932 2973 2982 2996 3003 3103 3114 3124 3126 3138 3141 3143 3143 3159 3169", "structure_Å": "Zr1 0.00 0.00 3.75; C2 1.93 -0.97 2.05; H3 1.77 0.13 2.00; H4 0.99 -1.56 2.05; C5 2.96 -1.42 3.10; H6 2.56 -1.21 4.12; C7 4.27 -0.64 2.99; H8 4.97 -0.93 3.79; H9 4.11 0.45 3.05; H10 4.76 -0.83 2.02; C11 3.20 -2.93 3.04; H12 3.65 -3.22 2.07; H13 2.27 -3.50 3.15; H14 3.90 -3.24 3.83; C15 0.61 1.49 5.62; H16 0.45 1.17 6.65; C17 -0.31 2.22 4.82; H18 -1.32 2.51 5.09; C19 0.34 2.52 3.59; H20 -0.09 3.04 2.74; C21 1.64 1.97 3.63; H22 2.38 2.05 2.83; C23 1.81 1.31 4.88; H24 2.72 0.82 5.23; C25 -0.41 -2.53 3.87; H26 -0.01 -3.21 3.12; C27 0.23 -2.13 5.08; H28 1.20 -2.46 5.44; C29 -0.67 -1.26 5.77; H30 -0.51 -0.84 6.75; C31 -1.85 -1.12 4.98; H32 -2.72 -0.52 5.22; C33 -1.68 -1.91 3.81; H34 -2.39 -2.00 2.99; Cl35 -1.88 0.77 2.24; Al(s) 2.29 -1.17 -0.02; Al(s) -2.55 1.78 -0.28"}}, "notes": ["Whatever has over nine atoms other than H is in a wider cell than the rest. Each energy is taken against its own cell's clean slab."], "run_times": ["a search for a fragment's poses with the learned potential PET-MAD (175 atoms): 2,625 s on 16 vCPUs (Intel Xeon).", "a search for a step's saddles with the learned potential PET-MAD (175 atoms): 2,958 s on 16 vCPUs (Intel Xeon).", "rev-vdW-DF2 search for a saddle and its ends in our DFT code, with the learned potential PET-MAD choosing the steps, 2 runs (175 atoms): 1,807 to 13,931 s each on 16 vCPUs (AMD EPYC).", "rev-vdW-DF2 relaxation of a slab in our DFT code (140 atoms): 65 s on 16 vCPUs (AMD EPYC).", "rev-vdW-DF2 single point on a slab in our DFT code, with a search for lower electronic states, 3 runs (140 to 175 atoms): 97 to 773 s each on 16 vCPUs (AMD EPYC, Intel Xeon).", "r²SCAN+rVV10 single point on a slab in our DFT code, with a search for lower electronic states, 2 runs (140 to 175 atoms): 175 to 2,377 s each on 16 vCPUs (AMD EPYC, Intel Xeon).", "optB88-vdW single point on a slab in our DFT code, with a search for lower electronic states, 2 runs (140 to 175 atoms): 56 to 593 s each on 16 vCPUs (AMD EPYC, Intel Xeon).", "RPBE single point on a slab in our DFT code, with a search for lower electronic states, 2 runs (140 to 175 atoms): 41 to 226 s each on 16 vCPUs (AMD EPYC).", "searches for saddles and their ends with a learned potential, and not DFT (175 atoms): 10 s on one shared H100.", "rev-vdW-DF2 force constants of an adsorbate by finite differences in our DFT code, 6 runs (175 atoms): 2,036 to 5,593 s each on 16 vCPUs (AMD EPYC, Intel Xeon)."]}